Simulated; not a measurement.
{"formula": "MgTeO4", "space_group": "Pbcn", "property": "orbital make-up of the electronic states", "method": {"name": "r²SCAN, with Löwdin's projections of the states", "program": "our DFT code", "known_error": "In our tests on 61 crystals, our DFT code and VASP agreed within 0.05 eV on a centre and 1 point on a share nine times in ten, but another choice of orbitals often changes a share by 10 to 60% of itself, and typically moves a centre by 0.1 eV, or by 0.3 for an early metal's d and 0.7 for a metal's p."}, "notes": ["Our DFT code projects the states on free atoms' orbitals, made orthogonal by Löwdin's method, and our own script averages over energy, so counts and shares are approximate.", "A shell's centre is the mean energy of the middle 80% of its filled states, over all its element's atoms, and its marks are the means around their 10% and 90% points. Its count includes its share of the bonds, so a formally empty shell has one too.", "What a shell has below the lowest energy that is counted, as in the 2s bands of N, O and F, is left out, so its count can be short.", "Energies are from the valence-band top, and states are counted down to −12 eV, or −17 for Te 5s. A shell may have gaps between its marks, so its centre is a mean and needn't be a level. Weight in a distant band can pull a mark far out, and the centre too.", "The shares of the highest filled and the lowest empty state are means over any states that are degenerate with them. Those within 0.3 eV can differ, since a flatter band nearby can outweigh that state.", "The rest of the states lies in shells that aren't named, such as most elements' outer s, or in no orbital, as between the atoms. Most metals' empty p shells aren't projected on, so their neighbours' counts and shares take in part of that weight.", "These states are calculated without spin–orbit coupling, which would split Te 5p.", "The remaining notes are on the crystal's structure and ground state.", "The gap in r²SCAN is typically 20 to 30% too narrow, by our tests."], "structure": {"cell": {"a": 4.657, "b": 11.904, "c": 4.932}, "sites": [["Mg", "4c", 0, 0.174, 0.25], ["Te", "4c", 0, 0.4231, 0.25], ["O", "8d", 0.2277, 0.4515, 0.5764], ["O", "8d", 0.2301, 0.3153, 0.0922]], "relaxed_in": "r²SCAN", "starting_structure": "a guess, made by putting other elements into another crystal's structure, and relaxing or resizing it with learned potentials"}, "values": {"filled_shells": {"Te 5s": {"electrons_per_atom": 0.7, "centre_eV": -9.59, "lower_mark_eV": -10.7, "upper_mark_eV": -7.8}, "Te 5p": {"electrons_per_atom": 1.3, "centre_eV": -5.42, "lower_mark_eV": -6.9, "upper_mark_eV": -3.1}, "O 2p": {"electrons_per_atom": 5.1, "centre_eV": -2.47, "lower_mark_eV": -6.1, "upper_mark_eV": -0.5}}, "shares_within_0.3_eV_of_the_valence_band_top_percent": {"O 2p": 98, "the rest": 2}, "shares_within_0.3_eV_of_the_conduction_band_bottom_percent": {"O 2p": 36, "Te 5s": 29, "Te 5p": 1, "the rest": 34}, "shares_of_the_highest_filled_state_percent": {"O 2p": 98, "the rest": 2}, "shares_of_the_lowest_empty_state_percent": {"O 2p": 32, "Te 5s": 29, "Te 5p": 1, "the rest": 39}}, "ground_state": {"method": "r²SCAN", "program": "our DFT code", "energy_above_hull_meV_per_atom": 35, "magnetic_order": "none"}, "notes_on_the_results": {"notes": ["The remaining notes are on the crystal's structure and ground state.", "The crystal lies 35 meV per atom above another structure of this formula, one from the Materials Project in space group P2/c."]}, "run_times": {"this_property": ["Our DFT code, r²SCAN single point with density of states (24 atoms, 90 k-points, 660-point k-mesh for the density of states): 29 s on 16 vCPUs (Intel Xeon)."]}}